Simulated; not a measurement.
{"formula": "SnTa4Se8", "space_group": "P6_3/mmc", "property": "electric field gradients and quadrupole couplings", "method": {"name": "r²SCAN", "program": "dft", "known_error": "In our tests on 74 crystals, 83 quadrupole couplings of various elements lay typically 10% from the measured ones, and within 25% four times in five, though small ones can be far off."}, "notes": ["The gradients are for atoms at rest. Vzz is the tensor's principal value of largest size. A coupling is the size of eQVzz/h, for the isotope's tabulated quadrupole moment Q (Stone, IAEA, INDC(NDS)-0833, 2021). A site's number counts its element's sites in the structure's order.", "Spin–orbit coupling is left out, which can move the gradients at and beside Sn and Ta. In our tests it moved some heavy elements' by next to nothing, and Bi's in Bi₂Se₃ by over half."], "caution": "Some of these results are doubtful; see the notes after them.", "values": {"sites": {"Sn": {"Vzz_1e21_V_per_m2": -0.64, "asymmetry": 0.0}, "Ta1": {"Vzz_1e21_V_per_m2": -10.9, "asymmetry": 0.0, "Vzz_axis": "along c", "isotope": "181Ta", "quadrupole_coupling_size_MHz": 834, "highest_NQR_line_MHz": 179}, "Ta2": {"Vzz_1e21_V_per_m2": -10.4, "asymmetry": 0.49, "Vzz_axis": "along c", "isotope": "181Ta", "quadrupole_coupling_size_MHz": 795, "highest_NQR_line_MHz": 166}, "Se1": {"Vzz_1e21_V_per_m2": -1.27, "asymmetry": 0.0}, "Se2": {"Vzz_1e21_V_per_m2": 6.43, "asymmetry": 0.77}}}, "structure": {"cell": {"a": 6.966, "c": 15.064}, "sites": [["Sn", "2a", 0, 0, 0], ["Ta", "2b", 0, 0, 0.25], ["Ta", "6h", 0.4893, 0.9786, 0.25], ["Se", "4f", "1/3", "2/3", 0.134], ["Se", "12k", 0.1693, 0.3386, 0.6423]], "relaxed_in": "r²SCAN", "starting_structure": "a guess, made by putting other elements into another crystal's structure, and relaxing or resizing it with learned potentials"}, "ground_state": {"method": "r²SCAN", "program": "dft", "energy_above_hull_meV_per_atom": 0, "magnetic_order": "none"}, "notes_on_the_results": {"notes": ["By Löwdin's projections, Ta1's d orbitals hold 3.96 electrons, and dxy + dx²−y² − (dxz + dyz)/2 − dz² is −0.01, with z along the axis of Vzz; Ta2's d orbitals hold 3.97 electrons, and dxy + dx²−y² − (dxz + dyz)/2 − dz² is 0.00, with z along the axis of Vzz. These counts move charge from anions to cations, so they compare only between sites with like neighbours, and to about 0.03 electron. A positive imbalance makes Vzz more positive, but uneven p orbitals, which aren't counted, often outweigh it.", "At Sn, Se1 and Se2, a coarser mesh of k-points may change the gradient by up to a quarter, or by 0.04 × 10²¹ V/m² where it is small.", "The remaining notes are on the crystal's structure and ground state.", "The crystal's relaxation began in space group P6_3mc with 26 atoms in the primitive cell, and ended within 0.03 Å of the higher symmetry of space group P6_3/mmc."]}, "run_times": {"this_property": ["r²SCAN single point with electric field gradients, 2 runs (26 atoms): 13 s (108 k-points) and 45 s (256 k-points) on 16 vCPUs (Intel Xeon).", "r²SCAN single point (26 atoms, 196 k-points): 42 s on 16 vCPUs (Intel Xeon).", "Together these used 27 vCPU-minutes."]}}